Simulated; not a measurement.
{"formula": "SrAu3Zn2", "space_group": "Cmcm", "property": "orbital make-up of the electronic states", "method": {"name": "r²SCAN, with Löwdin's projections of the states", "program": "our DFT code", "known_error": "In our tests on 61 crystals, our DFT code and VASP agreed within 0.05 eV on a centre and 1 point on a share nine times in ten, but another choice of orbitals often changes a share by 10 to 60% of itself, and typically moves a centre by 0.1 eV, or by 0.3 for an early metal's d and 0.7 for a metal's p."}, "notes": ["Our DFT code projects the states on free atoms' orbitals, made orthogonal by Löwdin's method, and our own script averages over energy, so counts and shares are approximate.", "A shell's centre is the mean energy of the middle 80% of its filled states, over all its element's atoms, and its marks are the means around their 10% and 90% points. Its count includes its share of the bonds, so a formally empty shell has one too.", "In our tests against measurement (in arXiv:1505.05245 and arXiv:2007.11150), r²SCAN put the d states of Zn and Cd 1.6 to 3.2 eV too high.", "Energies are from the Fermi level, and states are counted down to −12 eV, or −17 for Zn 3d. A shell may have gaps between its marks, so its centre is a mean and needn't be a level. Weight in a distant band can pull a mark far out, and the centre too.", "Densities of states are of both spins, and are converged to about 5%, except beside narrow peaks and in dips. Those at the Fermi level are averaged over about 0.1 eV, so beside a steep edge they take in its tail.", "The empty d shell of Sr is projected on for the shares, and not for the counts.", "The d shell of Sr is wide enough to take in part of the neighbours' states, so its weight at the Fermi level can be too high.", "These states are calculated without spin–orbit coupling, which would split Au 5d."], "caution": "Some of these results are doubtful; see the notes after them.", "structure": {"cell": {"a": 10.677, "b": 8.758, "c": 5.356}, "sites": [["Sr", "4c", 0, 0.1895, 0.25], ["Au", "4c", 0, 0.566, 0.25], ["Au", "8g", 0.1888, 0.7821, 0.25], ["Zn", "8e", 0.2888, 0, 0]], "relaxed_in": "r²SCAN", "starting_structure": "a calculated one from the Alexandria database"}, "values": {"filled_shells": {"Au 5d": {"electrons_per_atom": 9.8, "centre_eV": -4.79, "lower_mark_eV": -6.4, "upper_mark_eV": -3.5}, "Zn 3d": {"electrons_per_atom": 10.0, "centre_eV": -7.61, "lower_mark_eV": -8.0, "upper_mark_eV": -6.6}}, "states_at_the_fermi_level_per_eV_per_atom": 0.3, "mean_states_per_eV_per_atom_in_ranges_from_the_fermi_level": {"−1.5 to 0 eV": 0.27, "−0.3 to 0 eV": 0.29, "0 to 0.3 eV": 0.36, "0 to 1.5 eV": 0.39}, "shares_at_the_fermi_level_percent": {"Sr 4d": 25, "Au 5d": 8, "Zn 3d": 1, "the rest": 66}, "states_at_the_fermi_level_per_eV_per_atom_of_its_element": {"Sr 4d": 0.45, "Au 5d": 0.048, "Zn 3d": 0.006}}, "ground_state": {"method": "r²SCAN", "program": "our DFT code", "energy_above_hull_meV_per_atom": 6, "magnetic_order": "none"}, "notes_on_the_results": {"notes": ["Within 1.5 eV of the Fermi level the density of states, per eV and atom and averaged over about 0.1 eV, is highest (0.48) at +0.75 eV. Within 1.5 eV of the Fermi level it is lowest (0.21) at −0.65 eV.", "The rest of the states lies in shells that aren't named, such as most elements' outer s, or in no orbital, as between the atoms. At the Fermi level it is so large that the named shells are a poor description. Most metals' empty p shells aren't projected on, so their neighbours' counts and shares take in part of that weight."]}, "run_times": {"this_property": ["Our DFT code, r²SCAN single point with density of states, 2 runs (12 atoms, 252 k-points, 1,200-point k-mesh for the density of states): 35 to 37 s each on 16 vCPUs (AMD EPYC).", "Of these, the runs added for the analysis of the shells (methods run: r²SCAN) used 9.3 vCPU-minutes.", "Of these, the runs added for the analysis of the Fermi level (methods run: r²SCAN) used 9.9 vCPU-minutes.", "A calculation may also rest on runs that weren't added for it."]}}